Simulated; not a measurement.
{"formula": "Ba2MgPd", "space_group": "R3m", "property": "one free layer's structure and bands, and the energy to peel it off the crystal", "method": {"name": "r²SCAN+rVV10", "program": "dft", "known_error": "In our tests its exfoliation energies lay within the wide scatter of measurements for three crystals and 35% under the one measurement for a fourth, and of gapless layers only graphene has been compared, whose work function it put 0.3 eV too low."}, "notes": ["The layer's values leave out spin–orbit coupling.", "The layer was relaxed with about 14 Å of vacuum between its images, keeping its symmetry, and wasn't tested for distortions or unstable vibrations. Its cell is converged to about 0.3% by its stress, with any steps made between relaxations in fixed cells.", "The space group and the ground state are the bulk crystal's, as are the sizes of the errors in the later notes, though their warnings about the method hold for the layer too."], "caution": "Some of these results are doubtful; see the notes after them.", "values": {"exfoliation_energy_meV_per_Å2": 33.8, "exfoliation_energy_meV_per_atom": 159, "layer_band_gap_eV": 0.0, "layer_states_at_fermi_level_per_eV_per_atom": 0.72, "layer_work_function_eV": 2.62, "layer_magnetic_order": "none", "layer_thickness_between_outermost_nuclei_Å": 4.45, "layer_strain_when_freed_percent": 0.0, "layer_spacing_in_the_crystal_Å": 8.54, "shortest_contact_between_layers_Å": 4.85}, "structure": {"free_layer": {"layer_group_in_its_standard_setting": "p-6m2", "cell": {"a": 4.661, "b": 4.661, "gamma": 120.0}, "columns": ["element", "x", "y", "height_Å"], "atoms": [["Ba", 0.0, 0.0, -2.224], ["Ba", 0.0, 0.0, 2.224], ["Mg", 0.3333, 0.6667, 0.0], ["Pd", 0.6667, 0.3333, 0.0]], "relaxed_in": "r²SCAN+rVV10"}, "bulk_crystal": {"cell": {"a": 4.661, "c": 25.616}, "sites": [["Ba", "3a", 0, 0, 0], ["Ba", "3a", 0, 0, 0.1757], ["Mg", "3a", 0, 0, 0.4211], ["Pd", "3a", 0, 0, 0.7554]], "relaxed_in": "r²SCAN+rVV10", "starting_structure": "a calculated one from the Alexandria database"}}, "ground_state": {"method": "r²SCAN+rVV10", "program": "dft", "energy_above_hull_meV_per_atom": 56, "magnetic_order": "none"}, "notes_on_the_results": {"notes": ["Those differ slightly, which adds to the error of any difference between the runs, and can by itself fail a check.", "The shortest contact between the crystal's layers is Ba–Ba, which may be partly a chemical bond, unlike those in the van der Waals crystals of our tests."]}, "run_times": {"this_property": ["r²SCAN+rVV10 single point (4 atoms, 1,152 k-points): 34 s on 4 vCPUs (AMD EPYC).", "r²SCAN+rVV10 single point (4 atoms, 1,152 k-points): 22 s on 16 vCPUs (AMD EPYC).", "r²SCAN+rVV10 single point, 4 runs (4 atoms, 144 k-points, cell with vacuum): from 17 s to 1.8 min (spin-polarised) on 4 vCPUs (AMD EPYC), summing to 4.0 min.", "r²SCAN+rVV10 relaxation in a fixed cell, 2 runs (4 atoms, 144 k-points, cell with vacuum, 3 steps): 50 to 51 s each on 4 vCPUs (AMD EPYC).", "r²SCAN+rVV10 single point with band energies (4 atoms, 144 k-points, bands at 78 k-points, cell with vacuum): 35 s on 4 vCPUs (AMD EPYC).", "Together these used 33 vCPU-minutes."]}}